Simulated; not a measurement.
{"formula": "La5RuTe4", "space_group": "I4/m", "property": "plasma frequency and Fermi velocity", "method": {"name": "r²SCAN+rVV10", "program": "The DFT code and BoltzTraP2 26.3.1", "known_error": "In our tests on 28 metals, its plasma frequencies missed the measured ones by 13% in the median and were mostly too high, most of all in the magnets Fe and FeSn, at 1.7 and 2.6 times the measured."}, "notes": ["BoltzTraP2 interpolated the bands from 282 irreducible k-points. The sums over the Fermi surface are at 300 K, without spin–orbit coupling. The plasma frequency is Drude's, unscreened. All electrons are taken to have one mean free path λ, which isn't calculated. Correlations that make electrons heavier are left out."], "values": {"plasma_frequency_eV": 1.51, "rms_fermi_velocity_1e5_m_per_s": 1.76, "resistivity_times_mean_free_path_1e-16_ohm_m2": 42.7, "lowest_plasma_frequency_eV": 0.91, "highest_plasma_frequency_eV": 1.73, "resistivity_times_mean_free_path_along_best_axis_1e-16_ohm_m2": 33.3, "resistivity_times_mean_free_path_along_worst_axis_1e-16_ohm_m2": 97.2}, "structure": {"cell": {"a": 10.043, "c": 6.532}, "sites": [["La", "2a", 0, 0, 0], ["La", "8h", 0.2419, 0.4099, 0], ["Ru", "2b", 0, 0, 0.5], ["Te", "8h", 0.088, 0.6923, 0]], "relaxed_in": "r²SCAN+rVV10", "starting_structure": "a calculated one from the Alexandria database"}, "ground_state": {"method": "r²SCAN+rVV10", "program": "dft", "energy_above_hull_meV_per_atom": 15, "magnetic_order": "none"}, "notes_on_the_results": {"notes": ["The plasma frequency is 1.73 eV in the ab plane and 0.91 along c, with a root mean square of 1.51. On their own k-mesh, these sums have 0.93 states per eV and atom at the Fermi level.", "The resistivity times λ is 33.3 × 10⁻¹⁶ Ω m² in the ab plane and 97.2 along c, with a harmonic mean of 42.7."]}, "run_times": {"this_property": ["r²SCAN+rVV10 single point with band energies, 5 runs (10 atoms, 160 k-points): from 12 s (bands at 42 k-points) to 34 s (bands at 320 k-points) on 16 vCPUs (AMD EPYC), summing to 1.9 min.", "BoltzTraP2, band interpolation and Boltzmann transport, 3 runs (10 atoms, 5 bands): from 3 s (42 irreducible k-points) to 4 s (282 irreducible k-points) on 4 vCPUs (AMD EPYC), summing to 10 s.", "Together these used 30 vCPU-minutes."]}}